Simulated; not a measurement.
{"material": "amorphous Fe₆₈Ta₁₆P₉Cu₇", "nominal_atomic_percent": {"Cu": 7.0, "Fe": 68.0, "P": 9.0, "Ta": 16.0}, "how_its_cells_were_made": "The learned potential PET-OMat-S 1.0 cooled 4 melts of about 100 atoms (starting temperature 2000 to 2100 K) at 22 to 23 K/ps, with its pressure corrected to DFT's, to 45% of their starting temperature, and then to 300 K in a few ps. VASP, in r²SCAN at one k-point, with collinear spin from a ferromagnetic start, then relaxed each glass's atoms and volume at 0 K. So fast a quench leaves more disorder than a real glass has, and the composition may really crystallise or unmix.", "cell": "Number 3 of 4. One cell's values scatter about the glass's.", "atoms_in_the_cell": {"Cu": 7, "Fe": 68, "P": 9, "Ta": 16}, "structure": {"method": "A learned potential's quench, relaxed in r²SCAN by VASP.", "cubic_cell_side_angstrom": 10.86, "positions_angstrom": {"Cu": [[9.77, 5.46, 7.36], [4.04, 6.17, 6.93], [0.75, 3.38, 5.03], [2.18, 7.51, 7.49], [5.64, 0.03, 3.06], [10.12, 9.39, 1.69], [9.34, 4.02, 9.38]], "Fe": [[0.68, 1.67, 3.03], [8.46, 10.03, 6.69], [7.56, 8.3, 8.28], [6.59, 9.79, 10.06], [4.36, 4.67, 2.74], [2.96, 7.83, 0.33], [6.92, 7.4, 10.64], [10.62, 2.95, 7.66], [5.12, 2.54, 3.66], [8.73, 5.06, 2.38], [9.35, 0.64, 2.79], [7.36, 2.18, 10.49], [8.63, 0.19, 0.45], [1.94, 9.01, 9.39], [2.63, 3.12, 3.06], [8.88, 9.72, 4.23], [2.88, 7.71, 4.77], [10.02, 7.74, 3.52], [6.28, 7.62, 6.41], [2.46, 1.3, 4.82], [8.87, 8.69, 10.45], [6.56, 9.64, 5.08], [1.99, 5.52, 3.95], [4.96, 6.05, 0.28], [6.39, 3.93, 1.61], [8.82, 7.15, 1.34], [5.45, 1.24, 9.38], [7.33, 1.83, 2.32], [4.86, 0.92, 5.38], [3.8, 6.9, 2.47], [4.89, 2.0, 1.14], [8.96, 7.64, 6.11], [7.65, 5.08, 0.02], [7.5, 9.21, 2.11], [8.36, 1.46, 7.59], [4.68, 3.65, 7.82], [1.33, 5.45, 6.49], [10.71, 10.08, 10.08], [10.27, 5.29, 0.34], [1.48, 7.77, 2.56], [0.33, 7.62, 0.07], [0.69, 5.81, 9.1], [10.61, 0.1, 7.8], [9.33, 2.93, 3.7], [5.67, 3.81, 10.06], [8.74, 3.39, 6.05], [3.52, 2.63, 9.68], [7.22, 4.25, 3.95], [8.99, 6.52, 9.47], [3.12, 0.69, 2.62], [2.25, 2.14, 0.87], [0.61, 7.51, 5.44], [5.25, 8.34, 3.66], [0.18, 1.0, 0.82], [6.13, 10.36, 7.46], [3.72, 1.48, 7.39], [2.09, 3.62, 7.9], [7.54, 5.54, 6.19], [7.35, 3.6, 8.19], [0.86, 3.47, 10.19], [0.36, 3.93, 2.47], [5.99, 3.66, 5.83], [3.72, 10.01, 4.48], [4.31, 8.92, 6.51], [6.35, 6.42, 2.11], [5.27, 8.55, 1.08], [9.8, 1.6, 9.58], [1.56, 9.93, 0.91]], "P": [[6.32, 0.32, 0.87], [6.1, 1.83, 7.18], [3.31, 9.21, 2.34], [3.92, 3.95, 0.61], [3.73, 10.34, 8.46], [10.85, 6.12, 2.35], [10.49, 9.47, 5.88], [8.62, 10.39, 8.96], [1.46, 1.7, 6.8]], "Ta": [[7.42, 1.31, 4.93], [5.16, 5.89, 4.68], [7.64, 7.19, 4.05], [1.66, 0.95, 9.3], [0.99, 9.99, 3.73], [4.7, 8.11, 9.12], [1.97, 10.08, 6.57], [2.05, 5.42, 1.09], [10.29, 1.11, 5.4], [9.93, 5.34, 4.72], [6.24, 5.84, 8.49], [3.88, 10.58, 0.1], [3.25, 5.43, 9.29], [10.51, 8.26, 8.17], [9.36, 2.89, 1.0], [3.38, 3.66, 5.49]]}}, "density": {"method": "The volume that VASP's r²SCAN gave after the learned potential's quench.", "known_error": "Against 31 measured amorphous metals it was 3% high on average, and its root-mean-square error in a change was 9%.", "g_per_cm3": 9.61}}